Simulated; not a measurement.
{"step": "Rh(C2H4)2(acac)* → Rh(CH3C(O)CHC(CH2)O)(C2H4)2* + H*", "covered_by": "CH3*, 10 in the cell, or 5.6 a nm²", "abbreviations": {"acac": "acetylacetonate, C5H7O2"}, "face": "Rh(211)", "about": "Part of a network of reactions for the thermal atomic layer deposition of Rh on itself. The slab was cut from the crystal at rev-vdW-DF2's lattice (a = 3.811 Å), and is 8.4 Å thick, with its lowest 50% of atoms held. It has (111) terraces three atoms wide, between (100) steps. In rev-vdW-DF2's tests of this slab with Cl, CO and an adatom, a finer k-mesh than the energies' moved an energy of adsorption by up to 0.02 eV (1.3%), a wider cell (where the site was the same) by 0.006 eV (0.4%), and more held layers by 0.03 eV (1.7%), where the percentages are of those energies' mean size. The clean slab has no moment in rev-vdW-DF2, but r²SCAN+rVV10 has a magnetic state that is 2 meV an atom lower, which isn't used.", "method": "Plane-wave PAW DFT in our DFT code. rev-vdW-DF2 made the structures and vibrations, from starts that learned potentials proposed, and r²SCAN+rVV10, optB88-vdW and RPBE are single points on those structures. optB88-vdW is close kin to rev-vdW-DF2, so their agreement shows little. RPBE has no dispersion, so it binds large fragments too weakly, to the slab and to each other. A star marks what is adsorbed. Energies are electronic, with no zero-point energy unless they say so. PET-MAD ran with D3 dispersion. The slab is Rh120, with its lowest 60 atoms held, in a cell of 1.78 nm² by 27.5 Å, with a dipole correction. Its k-mesh is 2×2 shifted for structures and 2×2 shifted for energies, which are extrapolated from a Gaussian smearing of 0.2 eV. Each energy had a search for lower electronic states. rev-vdW-DF2's also tested for a magnet, and the other methods have spin only where it found one. In a bond or a structure the slab's atoms are marked (s) and the layer's (l), and z is from the slab's highest atom under the layer alone. Atoms count as bonded within 1.22 times the sum of their covalent radii plus 0.1 Å, and hollows of different stacking aren't told apart. Wavenumbers are with the slab held still, so by the reduced mass the stretch of a bond to one of its atoms is too low, by up to about half where that atom is much the lighter. The layer is held still too, so the stretch of a heavy atom's bond to one of its light atoms can be several times too low. The layer's copies are spectators, and whatever the equation names is added to them. Every structure has that same count, which stay whole on the slab but are arranged anew, and its energy is taken against the layer alone, as its own search arranged it, which needn't be the lowest way. What is added can squeeze the spectators into the rest of a small cell, which can cost more than on a wide face at this coverage. Only a metal atom that is added, bare or in a complex, may bond to spectators, and not if one of its ligands is their like. Any other bond to one counts as another species, and so as another step. Whether such a layer would form, or last at a process's temperature, isn't tested here. Each reactant and product is at its lowest found, in a cell of its own with the whole layer. But Rh(C2H4)2(acac)* was sought by landing the free molecule, so a lower form may lie behind a barrier. A path may pass through such a form, and the values still count from the given one.", "the_layer_alone_in_rev-vdW-DF2": {"copies_by_their_bonds": {"C to 1 Rh": 6, "C to 2 Rh; H to 1 Rh": 4}}, "search": "The learned potential PET-MAD began 18 scans and 40 guesses with the bonds half made, tried tops in 64 further arrangements of the spectators, and refined the lowest. DFT tried 3 of its lowest paths, and a lower one may exist. Moves between sites, of the spectators too, are taken to be faster than the step.", "known_errors": ["Against 15 barriers of small molecules on Ru, Rh, Ir and NiAl, derived from measurements (three are those of functionals that match molecular beams, one of them RPBE), the mean absolute error was 0.41 eV (46% of the mean size) in rev-vdW-DF2, 0.50 (55%) in r²SCAN+rVV10, 0.35 (39%) in optB88-vdW and 0.16 (18%) in RPBE. On average rev-vdW-DF2 put the 7 from the gas 0.56 eV (77%) too low, the 5 splittings on the surface 0.29 eV (31%) too low and the 3 recombinations 0.28 eV (22%) too high. In rev-vdW-DF2, 29 differences between them of over 0.2 eV (0.87 on average) were 58% off, and 86% had the right sign. So rev-vdW-DF2 missed our pass mark (0.2 eV and 25%, with differences under 50% off and 85% right in sign). RPBE met it. Trends between faces are barely tested. No measured case had a halogen, a precursor or a large ligand, or was on Mo or a silicide.", "In all 26 whole reactions that were checked against tabulated enthalpies (of metal halides, carbonyls and RuO₄), all four methods put the way from the gaseous precursor to the film too far uphill, by a mean 1.6 to 1.9 eV a molecule (47% to 57% of the mean size). Their spread doesn't show this error, and how it's shared among the steps is unknown.", "That check is of clean faces. Among spectators only two values were checked, water's binding among O on Ru and CO's barrier to burning among O on Rh (with 0.44 of a layer, against the measured 0.5), and the mean absolute error was 0.18 eV (20% of the mean size) in rev-vdW-DF2, 0.33 (37%) in r²SCAN+rVV10, 0.18 (21%) in optB88-vdW and 0.27 (30%) in RPBE. These are too few for a pass.", "A lower arrangement may exist. A fragment that is no step's reactant has seldom had such a start.", "Of 161 random states and tops on covered faces, a search twice as long from another seed found one lower by over 0.1 eV for 29 (18%), by 1.12 eV at most, and only a higher one for 25. It found one for 1 of the 2 that had none.", "In 14 random cases with no spin in the narrower cells, VASP's r²SCAN+rVV10 gave the saddles' heights over their two ends within 0.008 eV of this program's on average (1.0% of their mean size), and 0.04 eV at worst."], "outcome": "The top is a saddle that was converged on DFT's forces, with a negative curvature along its mode. DFT relaxations from its two sides gave the structures before and after it. Those could stop at 0.05 eV/Å, so either may be a shelf and no true minimum.", "top_above_the_reactants_eV": {"covered": {"rev-vdW-DF2": 0.65, "r²SCAN+rVV10": 0.58, "optB88-vdW": 0.8, "RPBE": 1.03, "range": "0.45 eV, 59% of their mean size (0.22 eV without RPBE)"}, "clean": {"rev-vdW-DF2": 0.34, "r²SCAN+rVV10": 0.31, "optB88-vdW": 0.42, "RPBE": 0.48}}, "top_above_the_free_molecule_eV": {"covered": {"rev-vdW-DF2": -0.3, "r²SCAN+rVV10": -0.98, "optB88-vdW": -0.26, "RPBE": 3.87, "range": "4.85 eV, 359% of their mean size (0.72 eV without RPBE)", "signs": "differ, but only by RPBE's"}, "clean": {"rev-vdW-DF2": -2.42, "r²SCAN+rVV10": -3.07, "optB88-vdW": -2.34, "RPBE": 0.44}}, "rise_of_the_top_from_the_clean_face_eV": {"rev-vdW-DF2": 2.12, "r²SCAN+rVV10": 2.08, "optB88-vdW": 2.08, "RPBE": 3.43, "range": "1.35 eV, 56% of their mean size (0.04 eV without RPBE)", "signs": "agree"}, "entrance": "PET-MAD pressed the molecule through the layer onto the slab and lifted it off in several ways, and DFT relaxed only the highest point of the lowest one or two, with the height of its centre held and springs that keep its bonds from stretching far, which can raise it. A point whose layer then moved by over 0.8 Å is passed over, so the easiest way in may be lower. It lay 4.4 Å from the slab, and at -0.47 eV against the free molecule in rev-vdW-DF2. So no clear barrier over the gas was seen, but the potential may hide one further in. The layer moved by up to 0.5 Å in that relaxation, so a point further in may lie higher.", "rates": {"about": "By transition-state theory, at kT/h over the highest in free energy of the top and the two sides, with no tunnelling, diffusion or count of equivalent paths. Where two fragments meet, a constant is per site, and is to be multiplied by both coverages. The adsorbate's atoms vibrate harmonically on a rigid slab, with imaginary modes and those under 50 cm⁻¹ raised to that, which understates the entropy of what is loosely bound. They leave out the layer's own vibrations and the entropy of its arrangements. The products apart have no energy here, so no rise to them is counted.", "°C": [200, 300, 400], "forward": {"rev-vdW-DF2_zero_point_change_to_the_top_eV": -0.15, "rev-vdW-DF2_prefactor_over_the_top_at_300_°C_per_s": "1.8e+12", "log10_rate_constant_per_s": {"rev-vdW-DF2": [7.0, 7.9, 8.6], "r²SCAN+rVV10": [7.7, 8.5, 9.1], "optB88-vdW": [5.3, 6.5, 7.4], "RPBE": [2.9, 4.6, 5.7], "range": [4.8, 3.9, 3.4], "range_without_RPBE": [2.4, 2.0, 1.7]}}, "from_the_gas": {"about": "Of an ideal gas that is trapped at every collision, and then either leaves or takes this step, on 15 sites a nm². It assumes a free way to where the path begins, which may be a ready hole in the layer, so the real chance may be orders of magnitude lower.", "collisions_per_site_and_s_at_10_Pa": [5000.0, 4600.0, 4200.0], "log10_chance_per_collision_if_the_way_in_is_free": {"rev-vdW-DF2": [-3.7, -4.4, -4.9], "r²SCAN+rVV10": [0.0, 0.0, -0.2], "optB88-vdW": [-4.0, -4.7, -5.1], "RPBE": [-48.0, -41.0, -36.1], "range": [48.0, 41.0, 35.9], "range_without_RPBE": [4.0, 4.7, 4.9]}}}, "in_rev-vdW-DF2": {"apart": {"Rh(C2H4)2(acac)*": "Rh to 2 Rh; O to 1 Rh (×2); C to 1 Rh (×2)"}, "along_the_path": {"before": {"eV_against_the_top_on_the_structures_mesh": -0.35, "parting_C14–H15_Å": 1.1, "bonded": "Rh to 2 Rh; C to 1 Rh (×3); O to 1 Rh (×2)"}, "top": {"eV_against_the_top_on_the_structures_mesh": 0.0, "parting_C14–H15_Å": 1.45, "bonded": "Rh to 2 Rh; C to 1 Rh (×4); H to 2 Rh; O to 1 Rh (×2)"}, "after": {"eV_against_the_top_on_the_structures_mesh": -0.3, "parting_C14–H15_Å": 2.38, "bonded": "Rh to 2 Rh; C to 1 Rh (×4); H to 2 Rh; O to 1 Rh (×2)"}}, "at_the_top": {"bonds_to_the_slab_Å": {"Rh1–Rh(s)": [2.7, 2.78], "C14–Rh(s)": [2.25], "H15–Rh(s)": [1.75, 2.0], "C18–Rh(s)": [2.16], "O19–Rh(s)": [2.14], "C20–Rh(s)": [2.2], "C22–Rh(s)": [2.24], "O27–Rh(s)": [2.17]}, "own_bonds_Å": {"Rh1–C2": 2.11, "Rh1–C5": 2.16, "C2–C5": 1.41, "Rh1–C8": 2.1, "Rh1–C11": 2.14, "C8–C11": 1.42, "C14–C18": 1.46, "Rh1–O19": 2.23, "C18–O19": 1.34, "C18–C20": 1.46, "C20–C22": 1.43, "C22–C23": 1.49, "Rh1–O27": 2.08, "C22–O27": 1.36}, "bader_charge_e": -0.42, "bader_charges_e": {"Rh1": 0.62, "C2": -0.08, "C5": -0.11, "C8": -0.08, "C11": -0.09, "C14": -0.08, "C18": 0.56, "O19": -1.05, "C20": -0.08, "C22": 0.52, "C23": 0.03, "O27": -1.02}, "work_function_eV": {"the_layer_alone": 4.57, "with_it": 4.2}, "wavenumbers_cm-1": "732i 53 76 85 102 115 135 143 158 169 193 224 242 248 263 271 293 301 360 381 398 406 412 427 474 478 490 499 541 615 672 703 727 796 806 809 861 875 883 908 912 921 935 961 976 979 1011 1047 1078 1134 1178 1179 1187 1211 1222 1268 1296 1309 1369 1396 1403 1408 1416 1435 1466 1479 1499 2780 2926 2998 3000 3012 3028 3029 3032 3051 3074 3083 3091 3111 3117", "to_the_nearest_spectators_Å": ["H26–H(l) 2.08", "H7–H(l) 2.08", "H7–H(l) 2.11"], "structure_Å": "Rh1 0.00 0.00 2.27; C2 1.51 0.57 3.62; H3 1.11 0.98 4.55; H4 2.16 -0.30 3.74; C5 1.63 1.40 2.49; H6 1.29 2.44 2.54; H7 2.40 1.20 1.75; C8 -1.34 1.46 2.95; H9 -0.85 2.39 3.25; H10 -2.14 1.59 2.22; C11 -1.39 0.36 3.85; H12 -0.93 0.42 4.84; H13 -2.20 -0.37 3.76; C14 1.56 -4.23 2.30; H15 2.10 -5.09 1.27; H16 2.49 -3.97 2.82; H17 1.01 -5.05 2.77; C18 0.74 -3.09 1.89; O19 1.23 -1.84 2.04; C20 -0.67 -3.31 1.60; H21 -1.03 -4.31 1.89; C22 -1.72 -2.35 1.43; C23 -3.07 -2.78 1.90; H24 -3.22 -2.48 2.96; H25 -3.21 -3.86 1.80; H26 -3.86 -2.25 1.32; O27 -1.60 -1.00 1.39; Rh(s) 1.11 -1.18 0.01; Rh(s) 0.43 1.40 0.00; Rh(s) 1.51 -3.96 0.07; Rh(s) 2.09 -6.64 0.01; Rh(s) -0.97 -3.05 -0.56; Rh(s) -1.42 -0.41 -0.69; H(l) -3.80 -0.19 1.59; H(l) 3.92 -0.20 1.51; H(l) 3.84 2.74 1.75"}}, "notes": ["Rh(C2H4)2(acac)* is bound differently on the clean face (Rh to 2 Rh; C to 1 Rh (×3); H to 1 Rh; O to 1 Rh (×2)), so the two faces' values are of unlike states.", "In RPBE the reactant lies above the free molecule at this structure, so barriers and rates from that state mean little there."], "run_times": ["a search for a fragment's layers with the learned potential PET-MAD (240 atoms): 11,881 s on 16 vCPUs (Intel Xeon).", "anneals by molecular dynamics, and relaxations with a learned potential, and not DFT (160 atoms): 40 s on one shared H100.", "relaxations with a learned potential, and not DFT (160 atoms): 2 s on one shared H100.", "rev-vdW-DF2 relaxation of a slab in our DFT code, 4 runs (160 atoms): 486 to 2,025 s each on 16 vCPUs (AMD EPYC, Intel Xeon).", "rev-vdW-DF2 single point on a slab in our DFT code, with a search for lower electronic states, 4 runs (160 to 187 atoms): 374 to 881 s each on 16 vCPUs (AMD EPYC, Intel Xeon).", "a search for a fragment's poses with the learned potential PET-MAD (147 atoms): 2,095 s on 16 vCPUs (AMD EPYC).", "a search for a step's saddles with the learned potential PET-MAD, 2 runs (147 to 187 atoms): 1,754 to 2,508 s each on 16 vCPUs (AMD EPYC, Intel Xeon).", "a search for a fragment's poses among spectators with the learned potential PET-MAD (187 atoms): 4,389 s on 16 vCPUs (Intel Xeon).", "rev-vdW-DF2 search for a saddle and its ends in our DFT code, with the learned potential PET-MAD choosing the steps (187 atoms): 3,937 s on 16 vCPUs (AMD EPYC).", "r²SCAN+rVV10 single point on a slab in our DFT code, with a search for lower electronic states, 2 runs (160 to 187 atoms): 283 to 1,071 s each on 16 vCPUs (AMD EPYC, Intel Xeon).", "optB88-vdW single point on a slab in our DFT code, with a search for lower electronic states, 2 runs (160 to 187 atoms): 97 to 176 s each on 16 vCPUs (AMD EPYC, Intel Xeon).", "RPBE single point on a slab in our DFT code, with a search for lower electronic states, 2 runs (160 to 187 atoms): 133 to 209 s each on 16 vCPUs (AMD EPYC, Intel Xeon).", "rev-vdW-DF2 force constants of an adsorbate by finite differences in our DFT code, 5 runs (187 atoms): 2,068 to 2,931 s each on 16 vCPUs (AMD EPYC, Intel Xeon)."]}